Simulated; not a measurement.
{"formula": "Cs2Ba3Cu2Sb2S10", "space_group": "C2/m", "property": "point defect", "of": {"defect": "Cs vacancy"}, "method": {"name": "DD-RSH-CAM supercell at one k-point, with the atoms held where r²SCAN+rVV10 left them after a search in PBEsol, and corrected for its size", "program": "VASP 6.6.1, with our DFT code for the band gap and the permittivities, and pydefect 0.10.1 for the correction"}, "notes": ["Charges from +1 to −3 were calculated, in a supercell of 57 atoms whose images lie 9.9 Å apart. There, at one mean-value k-point, away from Γ, VASP relaxed eleven defect structures with PBEsol, and then, with r²SCAN+rVV10, the best at each charge that the defect held. A relaxation stops, often at its first step in the second functional, once it is predicted to gain under 4 meV more in the first or 8 meV in the second, and that gain is counted. One that runs out of steps may have up to 50 meV left. The size correction (after Kumagai and Oba) uses a static permittivity of 10.0 to 14.6 by axis.", "The remaining notes are on the crystal's structure and ground state.", "r²SCAN+rVV10 puts Cu's and Ag's filled d levels too high, so such a compound's gap is typically 0.6 to 1.1 eV too narrow, and can close."], "caution": "Some of these results are doubtful; see the notes after them.", "values": {"host_band_gap_eV": 3.09, "stable_charges": null, "transition_levels": [{"charges": "0/-1", "above_valence_band_eV": null, "below_conduction_band_eV": null}, {"charges": "-1/-2", "above_valence_band_eV": 2.64, "below_conduction_band_eV": 0.45}, {"charges": "-2/-3", "above_valence_band_eV": null, "below_conduction_band_eV": null}]}, "structure": {"cell": {"a": 16.109, "b": 7.41, "c": 9.362, "beta": 116.67}, "sites": [["Cs", "4i", 0.2888, 0, 0.0665], ["Ba", "2a", 0, 0, 0], ["Ba", "4i", 0.1655, 0, 0.5117], ["Cu", "4h", 0, 0.2923, 0.5], ["Sb", "4i", 0.4336, 0, 0.7772], ["S", "4i", 0.3844, 0, 0.4906], ["S", "8j", 0.063, 0.1448, 0.7359], ["S", "8j", 0.1677, 0.2554, 0.2267]], "relaxed_in": "r²SCAN+rVV10", "starting_structure": "a calculated one from the Open Quantum Materials Database"}, "ground_state": {"method": "r²SCAN+rVV10", "program": "our DFT code", "energy_above_hull_meV_per_atom": 0, "magnetic_order": "none"}, "notes_on_the_results": {"notes": ["VASP then ran DD-RSH-CAM on four of the defect's structures and on the perfect cell, with the atoms held. Those are the states that were stable in r²SCAN or might become so, and the hybrid hasn't tested any other charge. The valence-band top is the perfect cell's highest level, moved by r²SCAN's step from its k-point to the true top, and the gap of 3.1 eV is DD-RSH-CAM's by our DFT code. These values leave out spin–orbit coupling, which hardly changes the ground state's gap. DD-RSH-CAM's share of exact exchange falls from 100% at short range to 18% at long range, which is the inverse of the crystal's electronic permittivity, and is half way between at 0.4 Å. In our tests DD-RSH-CAM gives Cu₂O its measured gap, but makes those of CuCl, CuBr and CuI 0.5 to 0.8 eV too wide.", "The study in r²SCAN has these doubts. At a charge of −3, but for the move of the conduction-band bottom to HSE06's, electrons are bound hardly more deeply than in the perfect crystal, if at all, and may lie on the host. So that charge isn't counted. Whether a charge more negative than −1 is stable isn't known, since that turns on an energy that this method can't give. The hybrid ran only on its structures, so a level beside a charge of −3 isn't settled here either.", "As the Fermi level rises through the gap, the defect's charge seems to go from 0 to −1, then −2, then −3. (0/−1) isn't settled: at a charge of 0, its hole might trap itself in so polar a crystal, and no distortion that would trap it was calculated. (−1/−2) lies 2.64 eV above the valence-band top and 0.45 eV below the conduction-band bottom. (−2/−3) isn't settled, and came out 2.85 eV above the valence-band top and 0.24 eV below the conduction-band bottom. It isn't known whether the defect can turn positive.", "Counting from the valence-band top, the study from r²SCAN+rVV10's energies, in HSE06's gap of 2.4 eV, has (0/−1) not settled; (−1/−3) at 1.70 eV. That puts (−1/−3) 0.71 eV below HSE06's conduction-band bottom. Not all of that study's levels are settled.", "At a charge of −1, its 9 nearest S (at first 3.48 to 3.72 Å away) move by up to 0.1 Å outwards and 0.1 Å inwards, its 2 nearest Cs (at first 3.93 Å away) move about 0.25 Å inwards, and its nearest Sb (at first 4.03 Å away) moves about 0.05 Å inwards. At a charge of −2, with one unpaired electron and 77% of the atoms' spin on two S, its 9 nearest S (at first 3.48 to 3.72 Å away) move by up to 0.1 Å outwards and 0.1 Å inwards, its 2 nearest Cs (at first 3.93 Å away) move about 0.2 Å inwards, and its nearest Sb (at first 4.03 Å away) moves about 0.05 Å inwards. At a charge of −3, its 9 nearest S (at first 3.48 to 3.72 Å away) move by up to 0.1 Å outwards and 0.1 Å inwards, its 2 nearest Cs (at first 3.93 Å away) move about 0.25 Å inwards, and its nearest Sb (at first 4.03 Å away) moves about 0.05 Å outwards.", "That near the conduction-band bottom, and at so high a charge, (−2/−3) may not lie in the gap at all, given the error of the correction for the cell's size. Not every starting structure settled in the search for a distortion that traps a hole at a charge of −3, so a lower state at a charge of −2 may have been missed.", "In the study in r²SCAN, the last electron at a charge of −2 is bound hardly more deeply, if at all, than one that traps itself in the perfect crystal, which gains 0.77 eV with its self-interaction avoided. So it may belong or pass to the host, and that charge may not be stable."], "on_the_method": {"known_error": "This sort of defect wasn't checked systematically, but donors' levels deeper than 0.1 eV were 0.4 eV from measured ones on average, and anion vacancies' 0.2 eV."}}, "run_times": {"this_property": ["Our DFT code, r²SCAN DFPT permittivity and Born charges with their ground state (19 atoms, 36 k-points, further k-points of its own for the field's response): 53 s on 16 vCPUs (AMD EPYC).", "Our DFT code, RPA@r²SCAN dielectric matrix at one q-point with its ground state (19 atoms, 3 k-points, 2,083 empty bands, 150 eV screening cutoff): 2.4 min on 16 vCPUs (Intel Xeon).", "Our DFT code, DD-RSH-CAM single point (19 atoms, 3×3×3 k-mesh): 5.9 min on 16 vCPUs (Intel Xeon).", "Our DFT code, DD-RSH-CAM's screened stand-in single point with band energies (19 atoms, 3×3×3 k-mesh, bands at 3 k-points): 12 min on 16 vCPUs (Intel Xeon).", "Our DFT code, r²SCAN single point (19 atoms, 3×3×3 k-mesh): 12 s on 4 vCPUs (AMD EPYC).", "Our DFT code, r²SCAN single point (19 atoms, 100 k-points): 11 s on 16 vCPUs (AMD EPYC).", "Our DFT code, r²SCAN single point with band energies, 3 runs (19 atoms, 3×3×3 k-mesh): from 11 s (bands at 17 k-points) to 16 s (bands at 68 k-points) on 16 vCPUs (AMD EPYC), summing to 41 s.", "Our DFT code, HSE06 single point with band energies (19 atoms, 3×3×3 k-mesh, bands at 3 k-points): 3.1 min on 16 vCPUs (AMD EPYC).", "Our DFT code, r²SCAN single point with band energies (19 atoms, 36 k-points, bands at 4 k-points): 32 s on 4 vCPUs (Intel Xeon).", "Our DFT code, r²SCAN DFPT Γ-point phonons, permittivity and Born charges with their ground state (19 atoms, 36 k-points, further k-points of its own for the field's response): 64 s on 16 vCPUs (AMD EPYC).", "pydefect, finite-size charge corrections, 35 runs: 1 to 7 s each on 4 vCPUs (AMD EPYC), summing to 90 s.", "Its runs, timed or not, include those on the perfect crystal, and the semilocal search for the defect's structures."]}}